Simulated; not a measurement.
{"formula": "AuAlTe2", "space_group": "P4_2/m", "property": "Mössbauer parameters", "of": {"nucleus": "197Au"}, "method": {"name": "r²SCAN+rVV10", "program": "dft", "known_error": "Those of linear gold(I) were 11 to 38% too small, and those of square-planar gold(III) up to 1.9 mm/s off, most of all where the measured one is near zero."}, "notes": ["Spin–orbit coupling is left out, which can move the gradients at and beside Au and Te. In our tests it moved some heavy elements' by next to nothing, and Bi's in Bi₂Se₃ by over half.", "The line was fitted to shifts from −1.47 to +2.45 mm/s, so one outside that range may be further off.", "The remaining notes are on the crystal's structure and ground state.", "The gap in r²SCAN+rVV10 is typically 20 to 30% too narrow, by our tests."], "structure": {"cell": {"a": 6.32, "c": 6.654}, "sites": [["Au", "2c", 0, 0.5, 0], ["Al", "2e", 0, 0, 0.25], ["Te", "4j", 0.2675, 0.19, 0]], "relaxed_in": "r²SCAN+rVV10", "starting_structure": "a calculated one from the Alexandria database"}, "values": {"sites": {"Au": {"isomer_shift_mm_per_s": null, "quadrupole_splitting_mm_per_s": -5.1, "Vzz_1e21_V_per_m2": -47.9, "asymmetry": 0.15, "Vzz_axis": "at right angles to c (towards a neighbouring Te)"}}}, "ground_state": {"method": "r²SCAN+rVV10", "program": "dft", "energy_above_hull_meV_per_atom": 64, "magnetic_order": "none"}, "notes_on_the_results": {"notes": ["The parameters are for atoms at rest. Velocities are for the γ ray of 77.3 keV. The splitting has the sign of eQVzz, for the ground level's tabulated quadrupole moment Q of +547 mb (Stone, IAEA, INDC(NDS)-0833, 2021).", "At Au the isomer shift comes out as +2.47 mm/s.", "By Löwdin's projections in the DFT code, Au's d orbitals hold 9.78 electrons, and dxy + dx²−y² − (dxz + dyz)/2 − dz² is +0.15, with z along the axis of Vzz. These counts move charge from anions to cations, so they compare only between sites with like neighbours, and to about 0.03 electron. A positive imbalance makes Vzz more positive, but uneven p orbitals, which aren't counted, often outweigh it.", "The isomer shift is against a source in Pt, from the density at the nucleus by a straight line that is fitted to the measured shifts of 12 sites. It misses those by nearly a fifth of their range, so the shift isn't given as a value.", "The remaining notes are on the crystal's structure and ground state.", "Another structure of this formula, one from OQMD in space group Ibam, lies 56 meV per atom below the crystal."]}, "run_times": {"this_property": ["r²SCAN+rVV10 single point with electric field gradients (8 atoms, 144 k-points): 24 s on 4 vCPUs (Intel Xeon).", "r²SCAN+rVV10 single point (8 atoms, 144 k-points): 18 s on 4 vCPUs (AMD EPYC).", "Together these used 2.8 vCPU-minutes."]}}